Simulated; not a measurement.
{"formula": "Hf3N4", "space_group": "C2/m", "property": "point defect", "of": {"defect": "Nb on Hf's site", "site": ["Hf", "4i", 0.2272, 0, 0.7262]}, "method": {"name": "HSE06 supercell at one k-point, with the atoms held where r²SCAN left them after a search in PBEsol, and corrected for its size", "program": "VASP 6.6.1, with our DFT code for the band gap and the permittivities, and pydefect 0.10.1 for the correction"}, "notes": ["Charges from +1 to −1 were calculated, in a supercell of 63 atoms whose images lie 9.6 Å apart. There, at one mean-value k-point, away from Γ, VASP relaxed eleven defect structures with PBEsol, and then, with r²SCAN, the best at each charge that the defect held. A relaxation stops, often at its first step in the second functional, once it is predicted to gain under 4 meV more in the first or 8 meV in the second, and that gain is counted. One that runs out of steps may have up to 50 meV left. The size correction (after Kumagai and Oba) uses a static permittivity of 31 to 64 by axis. Of two sites it is on the one that is lowest at a charge of +1, by 0.29 eV in PBEsol. Its other charges were started only there, and on another site its levels may differ.", "Only the nearest neighbours are listed, so longer bonds may be left out.", "A shallow level's depth isn't the hybrid's own, since the model takes its mass and permittivity from the study in r²SCAN.", "The remaining notes are on the crystal's structure and ground state.", "The gap in r²SCAN is typically 20 to 30% too narrow, by our tests."], "caution": "Some of these results are doubtful; see the notes after them.", "structure": {"cell": {"a": 10.579, "b": 3.201, "c": 5.631, "beta": 105.48}, "sites": [["Hf", "2a", 0, 0, 0], ["Hf", "4i", 0.2272, 0, 0.7262], ["N", "4i", 0.1547, 0, 0.3401], ["N", "4i", 0.3799, 0, 0.1098]], "relaxed_in": "r²SCAN", "starting_structure": "a calculated one from the Open Quantum Materials Database"}, "values": {"host_band_gap_eV": 1.89, "stable_charges": [1, 0], "further_charges_may_be_stable": true, "transition_levels": [{"charges": "+1/0", "above_valence_band_eV": 1.89, "below_conduction_band_eV": 0.0, "kind": "shallow donor"}]}, "ground_state": {"method": "r²SCAN", "program": "our DFT code", "energy_above_hull_meV_per_atom": 0, "magnetic_order": "none"}, "notes_on_the_results": {"notes": ["VASP then ran HSE06 on three of the defect's structures and on the perfect cell, with the atoms held. Those are the states that were stable in r²SCAN or might become so, with any other spin that lay lowest in PBEsol but that neither of the two could hold, and the hybrid hasn't tested any other charge. The valence-band top is the perfect cell's highest level, moved by r²SCAN's step from its k-point to the true top, and the gap of 1.9 eV is HSE06's by our DFT code. These values leave out spin–orbit coupling, which hardly changes the ground state's gap.", "As the Fermi level rises through the gap, the defect's charge goes from +1 to 0. (+1/0) is shallow: no deeper state of its electron was found, and a hydrogen-like model with a calculated band mass of 0.55 free-electron masses binds it by under 0.01 eV. No negative state was found to be stable in the gap (though the crossing (+1/−1) lies only 0.06 eV inside the conduction band).", "Counting from the valence-band top, the study from r²SCAN's energies, in the same gap, has (+1/0) shallow, under 0.01 eV from the conduction-band bottom by a hydrogen-like model.", "At a charge of +1, it has 6 N at 1.98 to 2.38 Å, where Hf had 6 N at 2.10 to 2.33 Å.", "Where Nb has a partly filled d or f shell, its levels are less sure, since its structures and spins come from semilocal functionals, and a hybrid too can misplace such a shell. At a charge of −1 the extra electrons spread widely from each of the search's usual starting structures that settled in PBEsol, whose conduction band lies too low. So four distorted starting structures were relaxed again at a k-point where that band lies 0.56 eV higher. None gave a settled structure with those electrons localised in the gap. A DX centre isn't ruled out."], "on_the_method": {"known_error": "Twenty donors' levels were 0.13 eV from measured ones on average, but the eight deeper than 0.1 eV were 0.3 off and the worst 1.2."}}, "run_times": {"this_property": ["Our DFT code, r²SCAN single point (7 atoms, 108 k-points): 7 s on 4 vCPUs (Intel Xeon).", "Our DFT code, HSE06 single point with band energies (7 atoms, 196 k-points, bands at 4 k-points): 2.3 min on 16 vCPUs (Intel Xeon).", "Our DFT code, r²SCAN single point with band energies (7 atoms, 225 k-points, bands at 4 k-points): 10 s on 4 vCPUs (Intel Xeon).", "Our DFT code, r²SCAN DFPT Γ-point phonons, permittivity and Born charges with their ground state (7 atoms, 240 k-points, further k-points of its own for the field's response): 59 s on 16 vCPUs (AMD EPYC).", "pydefect, finite-size charge corrections, 13 runs: 2 to 4 s each on 4 vCPUs, summing to 41 s.", "Its runs, timed or not, include those on the perfect crystal, and the semilocal search for the defect's structures."]}}